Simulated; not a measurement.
{"formula": "EuY(BO3)2", "space_group": "R-3", "property": "effective masses", "method": {"name": "r²SCAN without spin–orbit coupling or phonons, as the bare bands' conductivity masses, averaged over each edge's carriers at 300 K", "program": "The DFT code and BoltzTraP2 26.3.1"}, "notes": ["A carrier's mass is the harmonic mean over directions.", "The distance to the next band is the least at one k-point, among the states within 0.1 eV of the edge.", "The masses are averaged over magnetic domains.", "A density-of-states mass is that of one band with both spins which would hold as many carriers.", "Spin–orbit coupling on its heavy atoms can change the masses markedly.", "The moments are held in their order, which a real crystal may have lost at 300 K. Another order, even of nearly the same energy, can halve or double a heavy mass.", "Coordinates of k are in the reciprocal axes of the conventional cell.", "The remaining notes are on the crystal's structure and ground state.", "r²SCAN puts Eu's filled 4f levels too high, which narrows the gap of a compound of divalent Eu or closes it, and its volume can be 5% too small. It also binds trivalent Eu too weakly, by about 0.6 eV for each Eu atom beyond its usual error, in our test against measurement.", "Beside the open 4f shell of trivalent Ce, Eu or Yb, the gap in r²SCAN usually opens at the 4f levels, and was 4 to 8 times too narrow in our tests on five oxides.", "r²SCAN can choose the wrong magnetic order, or give one to a crystal that really has none."], "caution": "Some of these results are doubtful; see the notes after them.", "structure": {"cell": {"a": 5.009, "c": 16.936}, "sites": [["Eu", "3a", 0, 0, 0], ["Y", "3b", 0, 0, 0.5], ["B", "6c", 0, 0, 0.2483], ["O", "18f", 0.0081, 0.279, 0.2485]], "relaxed_in": "r²SCAN", "starting_structure": "a calculated one from the Alexandria database"}, "values": {"electron_mass_mₑ": 17, "electron_masses_by_direction_mₑ": {"in the ab plane": 15, "along c": 28}, "electron_density_of_states_mass_mₑ": 9.3, "effective_density_of_conduction_states_at_300_K_per_cm3": 7.2e+20, "conduction_bottom_at": "zone-boundary point k = (0.5, 0, 0.5)", "distance_to_the_next_conduction_band_of_its_spin_eV": 4.8, "distance_to_the_conduction_bottom_of_the_other_spin_eV": 3.89, "hole_mass_mₑ": 2.1, "hole_masses_by_direction_mₑ": {"in the ab plane": 2.0, "along c": 2.5}, "hole_density_of_states_mass_mₑ": 1.5, "effective_density_of_valence_states_at_300_K_per_cm3": 4.4e+19, "valence_top_at": "zone-boundary point k = (0, 0.5, 1)", "distance_to_the_next_valence_band_of_its_spin_eV": 0.27, "distance_to_the_valence_top_of_the_other_spin_eV": 0.51}, "ground_state": {"method": "r²SCAN", "program": "dft", "energy_above_hull_meV_per_atom": 47, "magnetic_order": "ferromagnetic", "kind_of_order_is_decided_in_this_method": false}, "notes_on_the_results": {"notes": ["The gap of these bands, 0.34 eV, is well under HSE06's, 3.02, so their edges may be other states than the real ones, or have other shapes.", "The remaining notes are on the crystal's structure and ground state.", "Its Eu has a moment of about 6 μB, which marks it as trivalent, or nearly so. The real trivalent ion has no moment in its ground state, since its orbital moment, which is left out here, cancels its spin. r²SCAN also puts its one empty majority-spin 4f level at or just above the Fermi level, which closes any real gap or makes it far too narrow.", "The magnetic order is undecided, since the lowest states are too close to rank with confidence.", "A distortion to a lower symmetry strains the crystal by up to 0.9% and shifts atoms by up to 0.02 Å, which is averaged out in the structure that is given."], "on_the_method": {"known_error": "We have no test on magnets or on bands as narrow as its electrons', whose masses depend strongly on the functional, and whose real carriers often hop as small polarons."}}, "run_times": {"this_property": ["r²SCAN single point with band energies, 5 runs (10 atoms, 360 k-points, spin-polarised): from 19 s (bands at 178 k-points) to 30 s (bands at 320 k-points) on 16 vCPUs (Intel Xeon), summing to 2.0 min.", "BoltzTraP2, band interpolation and Boltzmann transport (10 atoms, 3 bands, 652 irreducible k-points): 12 s on 4 vCPUs (Intel Xeon).", "Together these used 33 vCPU-minutes."]}}